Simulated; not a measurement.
{"series": "exchange with a surface group, as the crystal changes (reaction: Si₃H₈(g) + H* → Si₂H₅* + SiH₄(g); face: (001)-2×1; cover of the other sites: H)", "what_changes": "the crystal", "about": "These values are gathered from the members' own records, and the series may have further members that aren't given here. A pair of members is compared in the methods that have both. The methods disagree on it if two put it in opposite orders, each by more than any stated margin, and it's otherwise too close to tell if one is within that margin. Signs are counted likewise. A percentage is null where the mean size is within the margin. Agreement between methods doesn't show that they're right.", "quantities": [{"quantity": "the barrier from the lowest earlier minimum on the surface to the saddle, in eV", "methods_and_checks": ["Plane-wave PAW DFT on slabs in the DFT code, with no zero-point terms. A learned potential proposed the structures, r²SCAN+rVV10 converged them, and any other method is a single point on those. This sort of step hasn't been checked against measurements. Where 17 of our saddles' energies from the gas were set against experiments, mostly for small molecules on silicon and metals, r²SCAN+rVV10 was off by 0.38 eV on average (70% of their mean size), and too low in 16. On the same structures the error was 0.30 eV (55%) in rev-vdW-DF2, 0.28 eV (51%) in RPBE. RPBE has no dispersion term, so can put a state that dispersion binds, as it does a large adsorbed molecule, far too high. The methods' agreement is therefore also counted without it. A value “on a cluster” is a hybrid's on the slab, corrected to the named method on a cluster that is cut from it, and so isn't independent of that hybrid's."], "members": [{"member": "Ge, at a surface Ge atom", "r²SCAN+rVV10": 1.85, "CCSD(T) on a cluster": 2.03, "HSE06-D3(BJ)": 1.85, "rev-vdW-DF2": 1.68, "RPBE": 1.52, "ωB97M-V": 1.94}, {"member": "Si, at a surface Si atom", "r²SCAN+rVV10": 1.69, "CCSD(T) on a cluster": 1.77, "HSE06-D3(BJ)": 1.6, "rev-vdW-DF2": 1.55, "RPBE": 1.71, "ωB97M-V": 1.65}], "agreement": {"margin": 0.03, "all methods but CCSD(T) on a cluster and RPBE": {"on_each_member's_sign": {"agree": 2, "disagree": 0}, "on_each_pair's_order": {"agree": 1, "disagree": 0}}, "all methods": {"on_each_member's_sign": {"agree": 2, "disagree": 0}, "on_each_pair's_order": {"agree": 0, "disagree": 1}}, "HSE06-D3(BJ) against r²SCAN+rVV10": {"on_each_member's_sign": {"agree": 2, "disagree": 0}, "on_each_pair's_order": {"agree": 1, "disagree": 0}, "mean_difference": -0.045, "mean_absolute_difference_as_percent_of_the_mean_size": 2.5, "mean_absolute_difference_in_changes_between_members_as_percent_of_their_mean_size": 56.2}, "rev-vdW-DF2 against r²SCAN+rVV10": {"on_each_member's_sign": {"agree": 2, "disagree": 0}, "on_each_pair's_order": {"agree": 1, "disagree": 0}, "mean_difference": -0.155, "mean_absolute_difference_as_percent_of_the_mean_size": 8.8, "mean_absolute_difference_in_changes_between_members_as_percent_of_their_mean_size": 18.8}, "ωB97M-V against r²SCAN+rVV10": {"on_each_member's_sign": {"agree": 2, "disagree": 0}, "on_each_pair's_order": {"agree": 1, "disagree": 0}, "mean_difference": 0.025, "mean_absolute_difference_as_percent_of_the_mean_size": 3.7, "mean_absolute_difference_in_changes_between_members_as_percent_of_their_mean_size": 81.2}, "CCSD(T) on a cluster against r²SCAN+rVV10": {"on_each_member's_sign": {"agree": 2, "disagree": 0}, "on_each_pair's_order": {"agree": 1, "disagree": 0}, "mean_difference": 0.13, "mean_absolute_difference_as_percent_of_the_mean_size": 7.3, "mean_absolute_difference_in_changes_between_members_as_percent_of_their_mean_size": 62.5}, "RPBE against r²SCAN+rVV10": {"on_each_member's_sign": {"agree": 2, "disagree": 0}, "on_each_pair's_order": {"agree": 0, "disagree": 1}, "mean_difference": -0.155, "mean_absolute_difference_as_percent_of_the_mean_size": 9.9, "mean_absolute_difference_in_changes_between_members_as_percent_of_their_mean_size": 218.7}}}, {"quantity": "the largest rise on the whole way from the reactants to the products, any desorption included, in eV", "methods_and_checks": ["Plane-wave PAW DFT on slabs in the DFT code, with no zero-point terms. A learned potential proposed the structures, r²SCAN+rVV10 converged them, and any other method is a single point on those. This sort of step hasn't been checked against measurements. Where 17 of our saddles' energies from the gas were set against experiments, mostly for small molecules on silicon and metals, r²SCAN+rVV10 was off by 0.38 eV on average (70% of their mean size), and too low in 16. On the same structures the error was 0.30 eV (55%) in rev-vdW-DF2, 0.28 eV (51%) in RPBE. RPBE has no dispersion term, so can put a state that dispersion binds, as it does a large adsorbed molecule, far too high. The methods' agreement is therefore also counted without it. A value “on a cluster” is a hybrid's on the slab, corrected to the named method on a cluster that is cut from it, and so isn't independent of that hybrid's."], "members": [{"member": "Ge, at a surface Ge atom", "r²SCAN+rVV10": 1.85, "CCSD(T) on a cluster": 2.03, "HSE06-D3(BJ)": 1.85, "rev-vdW-DF2": 1.68, "RPBE": 1.94, "ωB97M-V": 1.94}, {"member": "Si, at a surface Si atom", "r²SCAN+rVV10": 1.69, "CCSD(T) on a cluster": 1.77, "HSE06-D3(BJ)": 1.6, "rev-vdW-DF2": 1.55, "RPBE": 2.14, "ωB97M-V": 1.65}], "agreement": {"margin": 0.03, "all methods but CCSD(T) on a cluster and RPBE": {"on_each_member's_sign": {"agree": 2, "disagree": 0}, "on_each_pair's_order": {"agree": 1, "disagree": 0}}, "all methods": {"on_each_member's_sign": {"agree": 2, "disagree": 0}, "on_each_pair's_order": {"agree": 0, "disagree": 1}}, "HSE06-D3(BJ) against r²SCAN+rVV10": {"on_each_member's_sign": {"agree": 2, "disagree": 0}, "on_each_pair's_order": {"agree": 1, "disagree": 0}, "mean_difference": -0.045, "mean_absolute_difference_as_percent_of_the_mean_size": 2.5, "mean_absolute_difference_in_changes_between_members_as_percent_of_their_mean_size": 56.2}, "rev-vdW-DF2 against r²SCAN+rVV10": {"on_each_member's_sign": {"agree": 2, "disagree": 0}, "on_each_pair's_order": {"agree": 1, "disagree": 0}, "mean_difference": -0.155, "mean_absolute_difference_as_percent_of_the_mean_size": 8.8, "mean_absolute_difference_in_changes_between_members_as_percent_of_their_mean_size": 18.8}, "ωB97M-V against r²SCAN+rVV10": {"on_each_member's_sign": {"agree": 2, "disagree": 0}, "on_each_pair's_order": {"agree": 1, "disagree": 0}, "mean_difference": 0.025, "mean_absolute_difference_as_percent_of_the_mean_size": 3.7, "mean_absolute_difference_in_changes_between_members_as_percent_of_their_mean_size": 81.2}, "CCSD(T) on a cluster against r²SCAN+rVV10": {"on_each_member's_sign": {"agree": 2, "disagree": 0}, "on_each_pair's_order": {"agree": 1, "disagree": 0}, "mean_difference": 0.13, "mean_absolute_difference_as_percent_of_the_mean_size": 7.3, "mean_absolute_difference_in_changes_between_members_as_percent_of_their_mean_size": 62.5}, "RPBE against r²SCAN+rVV10": {"on_each_member's_sign": {"agree": 2, "disagree": 0}, "on_each_pair's_order": {"agree": 0, "disagree": 1}, "mean_difference": 0.27, "mean_absolute_difference_as_percent_of_the_mean_size": 15.3, "mean_absolute_difference_in_changes_between_members_as_percent_of_their_mean_size": 225.0}}}, {"quantity": "the saddle's energy from the gas, in eV", "methods_and_checks": ["Plane-wave PAW DFT on slabs in the DFT code, with no zero-point terms. A learned potential proposed the structures, r²SCAN+rVV10 converged them, and any other method is a single point on those. This sort of step hasn't been checked against measurements. Where 17 of our saddles' energies from the gas were set against experiments, mostly for small molecules on silicon and metals, r²SCAN+rVV10 was off by 0.38 eV on average (70% of their mean size), and too low in 16. On the same structures the error was 0.30 eV (55%) in rev-vdW-DF2, 0.28 eV (51%) in RPBE. RPBE has no dispersion term, so can put a state that dispersion binds, as it does a large adsorbed molecule, far too high. The methods' agreement is therefore also counted without it. A value “on a cluster” is a hybrid's on the slab, corrected to the named method on a cluster that is cut from it, and so isn't independent of that hybrid's."], "members": [{"member": "Ge, at a surface Ge atom", "r²SCAN+rVV10": 1.4, "CCSD(T) on a cluster": 1.42, "HSE06-D3(BJ)": 1.16, "rev-vdW-DF2": 1.25, "RPBE": 1.94, "ωB97M-V": 1.32}, {"member": "Si, at a surface Si atom", "r²SCAN+rVV10": 1.27, "CCSD(T) on a cluster": 1.18, "HSE06-D3(BJ)": 0.94, "rev-vdW-DF2": 1.1, "RPBE": 2.14, "ωB97M-V": 1.05}], "agreement": {"margin": 0.03, "all methods but CCSD(T) on a cluster and RPBE": {"on_each_member's_sign": {"agree": 2, "disagree": 0}, "on_each_pair's_order": {"agree": 1, "disagree": 0}}, "all methods": {"on_each_member's_sign": {"agree": 2, "disagree": 0}, "on_each_pair's_order": {"agree": 0, "disagree": 1}}, "HSE06-D3(BJ) against r²SCAN+rVV10": {"on_each_member's_sign": {"agree": 2, "disagree": 0}, "on_each_pair's_order": {"agree": 1, "disagree": 0}, "mean_difference": -0.285, "mean_absolute_difference_as_percent_of_the_mean_size": 21.3, "mean_absolute_difference_in_changes_between_members_as_percent_of_their_mean_size": 69.2}, "rev-vdW-DF2 against r²SCAN+rVV10": {"on_each_member's_sign": {"agree": 2, "disagree": 0}, "on_each_pair's_order": {"agree": 1, "disagree": 0}, "mean_difference": -0.16, "mean_absolute_difference_as_percent_of_the_mean_size": 12.0, "mean_absolute_difference_in_changes_between_members_as_percent_of_their_mean_size": 15.4}, "ωB97M-V against r²SCAN+rVV10": {"on_each_member's_sign": {"agree": 2, "disagree": 0}, "on_each_pair's_order": {"agree": 1, "disagree": 0}, "mean_difference": -0.15, "mean_absolute_difference_as_percent_of_the_mean_size": 11.2, "mean_absolute_difference_in_changes_between_members_as_percent_of_their_mean_size": 107.7}, "CCSD(T) on a cluster against r²SCAN+rVV10": {"on_each_member's_sign": {"agree": 2, "disagree": 0}, "on_each_pair's_order": {"agree": 1, "disagree": 0}, "mean_difference": -0.035, "mean_absolute_difference_as_percent_of_the_mean_size": 4.1, "mean_absolute_difference_in_changes_between_members_as_percent_of_their_mean_size": 84.6}, "RPBE against r²SCAN+rVV10": {"on_each_member's_sign": {"agree": 2, "disagree": 0}, "on_each_pair's_order": {"agree": 0, "disagree": 1}, "mean_difference": 0.705, "mean_absolute_difference_as_percent_of_the_mean_size": 52.8, "mean_absolute_difference_in_changes_between_members_as_percent_of_their_mean_size": 253.8}}}, {"quantity": "the adsorption energy, in eV", "methods_and_checks": ["Plane-wave PAW DFT on slabs in the DFT code, with no zero-point terms. A learned potential proposed the structures, r²SCAN+rVV10 converged them, and any other method is a single point on those. This sort of step hasn't been checked against measurements. Where 17 of our saddles' energies from the gas were set against experiments, mostly for small molecules on silicon and metals, r²SCAN+rVV10 was off by 0.38 eV on average (70% of their mean size), and too low in 16. On the same structures the error was 0.30 eV (55%) in rev-vdW-DF2, 0.28 eV (51%) in RPBE. RPBE has no dispersion term, so can put a state that dispersion binds, as it does a large adsorbed molecule, far too high. The methods' agreement is therefore also counted without it. A value “on a cluster” is a hybrid's on the slab, corrected to the named method on a cluster that is cut from it, and so isn't independent of that hybrid's."], "members": [{"member": "Ge, at a surface Ge atom", "r²SCAN+rVV10": -0.45, "CCSD(T) on a cluster": -0.61, "HSE06-D3(BJ)": -0.69, "rev-vdW-DF2": -0.42, "RPBE": 0.43, "ωB97M-V": -0.62}, {"member": "Si, at a surface Si atom", "r²SCAN+rVV10": -0.42, "CCSD(T) on a cluster": -0.59, "HSE06-D3(BJ)": -0.66, "rev-vdW-DF2": -0.45, "RPBE": 0.43, "ωB97M-V": -0.61}], "agreement": {"margin": 0.03, "all methods but CCSD(T) on a cluster and RPBE": {"on_each_member's_sign": {"agree": 2, "disagree": 0}, "on_each_pair's_order": {"agree": 0, "disagree": 0, "too_close_to_tell": 1}}, "all methods": {"on_each_member's_sign": {"agree": 0, "disagree": 2}, "on_each_pair's_order": {"agree": 0, "disagree": 0, "too_close_to_tell": 1}}, "HSE06-D3(BJ) against r²SCAN+rVV10": {"on_each_member's_sign": {"agree": 2, "disagree": 0}, "on_each_pair's_order": {"agree": 0, "disagree": 0, "too_close_to_tell": 1}, "mean_difference": -0.24, "mean_absolute_difference_as_percent_of_the_mean_size": 55.2, "mean_absolute_difference_in_changes_between_members_as_percent_of_their_mean_size": 0.0}, "rev-vdW-DF2 against r²SCAN+rVV10": {"on_each_member's_sign": {"agree": 2, "disagree": 0}, "on_each_pair's_order": {"agree": 0, "disagree": 0, "too_close_to_tell": 1}, "mean_difference": 0.0, "mean_absolute_difference_as_percent_of_the_mean_size": 6.9, "mean_absolute_difference_in_changes_between_members_as_percent_of_their_mean_size": 200.0}, "ωB97M-V against r²SCAN+rVV10": {"on_each_member's_sign": {"agree": 2, "disagree": 0}, "on_each_pair's_order": {"agree": 0, "disagree": 0, "too_close_to_tell": 1}, "mean_difference": -0.18, "mean_absolute_difference_as_percent_of_the_mean_size": 41.4, "mean_absolute_difference_in_changes_between_members_as_percent_of_their_mean_size": 66.7}, "CCSD(T) on a cluster against r²SCAN+rVV10": {"on_each_member's_sign": {"agree": 2, "disagree": 0}, "on_each_pair's_order": {"agree": 0, "disagree": 0, "too_close_to_tell": 1}, "mean_difference": -0.165, "mean_absolute_difference_as_percent_of_the_mean_size": 37.9, "mean_absolute_difference_in_changes_between_members_as_percent_of_their_mean_size": 33.3}, "RPBE against r²SCAN+rVV10": {"on_each_member's_sign": {"agree": 0, "disagree": 2}, "on_each_pair's_order": {"agree": 0, "disagree": 0, "too_close_to_tell": 1}, "mean_difference": 0.865, "mean_absolute_difference_as_percent_of_the_mean_size": 198.9, "mean_absolute_difference_in_changes_between_members_as_percent_of_their_mean_size": 100.0}}}, {"quantity": "the reaction energy, in eV", "methods_and_checks": ["Plane-wave PAW DFT on slabs in the DFT code, with no zero-point terms. A learned potential proposed the structures, r²SCAN+rVV10 converged them, and any other method is a single point on those. This sort of step hasn't been checked against measurements. Where 17 of our saddles' energies from the gas were set against experiments, mostly for small molecules on silicon and metals, r²SCAN+rVV10 was off by 0.38 eV on average (70% of their mean size), and too low in 16. On the same structures the error was 0.30 eV (55%) in rev-vdW-DF2, 0.28 eV (51%) in RPBE. RPBE has no dispersion term, so can put a state that dispersion binds, as it does a large adsorbed molecule, far too high. The methods' agreement is therefore also counted without it. A value “on a cluster” is a hybrid's on the slab, corrected to the named method on a cluster that is cut from it, and so isn't independent of that hybrid's."], "members": [{"member": "Ge, at a surface Ge atom", "r²SCAN+rVV10": -0.52, "CCSD(T) on a cluster": -0.64, "HSE06-D3(BJ)": -0.68, "rev-vdW-DF2": -0.54, "RPBE": -0.06, "ωB97M-V": -0.62}, {"member": "Si, at a surface Si atom", "r²SCAN+rVV10": -0.36, "CCSD(T) on a cluster": -0.48, "HSE06-D3(BJ)": -0.54, "rev-vdW-DF2": -0.4, "RPBE": 0.1, "ωB97M-V": -0.46}], "agreement": {"margin": 0.03, "all methods but CCSD(T) on a cluster and RPBE": {"on_each_member's_sign": {"agree": 2, "disagree": 0}, "on_each_pair's_order": {"agree": 1, "disagree": 0}}, "all methods": {"on_each_member's_sign": {"agree": 1, "disagree": 1}, "on_each_pair's_order": {"agree": 1, "disagree": 0}}, "HSE06-D3(BJ) against r²SCAN+rVV10": {"on_each_member's_sign": {"agree": 2, "disagree": 0}, "on_each_pair's_order": {"agree": 1, "disagree": 0}, "mean_difference": -0.17, "mean_absolute_difference_as_percent_of_the_mean_size": 38.6, "mean_absolute_difference_in_changes_between_members_as_percent_of_their_mean_size": 12.5}, "rev-vdW-DF2 against r²SCAN+rVV10": {"on_each_member's_sign": {"agree": 2, "disagree": 0}, "on_each_pair's_order": {"agree": 1, "disagree": 0}, "mean_difference": -0.03, "mean_absolute_difference_as_percent_of_the_mean_size": 6.8, "mean_absolute_difference_in_changes_between_members_as_percent_of_their_mean_size": 12.5}, "ωB97M-V against r²SCAN+rVV10": {"on_each_member's_sign": {"agree": 2, "disagree": 0}, "on_each_pair's_order": {"agree": 1, "disagree": 0}, "mean_difference": -0.1, "mean_absolute_difference_as_percent_of_the_mean_size": 22.7, "mean_absolute_difference_in_changes_between_members_as_percent_of_their_mean_size": 0.0}, "CCSD(T) on a cluster against r²SCAN+rVV10": {"on_each_member's_sign": {"agree": 2, "disagree": 0}, "on_each_pair's_order": {"agree": 1, "disagree": 0}, "mean_difference": -0.12, "mean_absolute_difference_as_percent_of_the_mean_size": 27.3, "mean_absolute_difference_in_changes_between_members_as_percent_of_their_mean_size": 0.0}, "RPBE against r²SCAN+rVV10": {"on_each_member's_sign": {"agree": 1, "disagree": 1}, "on_each_pair's_order": {"agree": 1, "disagree": 0}, "mean_difference": 0.46, "mean_absolute_difference_as_percent_of_the_mean_size": 104.5, "mean_absolute_difference_in_changes_between_members_as_percent_of_their_mean_size": 0.0}}}]}